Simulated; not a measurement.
{"formula": "RbLaZnBr6", "space_group": "P-31c", "property": "spin–orbit splittings at the band edges", "method": {"name": "r²SCAN with spin–orbit coupling", "program": "dft", "known_error": "In our tests on 11 semiconductors with no atom heavier than tellurium, r²SCAN's split-off energies were typically 5% under the measured ones (in Carrier and Wei, arXiv:cond-mat/0403409), while its gaps are usually too narrow, and its spin splittings have had only one test against measurement (Sakano et al., arXiv:1205.3005)."}, "notes": ["The bands, and so the gap, were made self-consistent with spin–orbit coupling, with no atom moved.", "The crystal has an inversion, which with time reversal keeps every level twofold, so no band's spins are split.", "The remaining notes are on the crystal's structure and ground state.", "The gap of a halide in r²SCAN+rVV10 is typically 25 to 35% too narrow, by our tests."], "values": {"r²SCAN_gap_without_the_coupling_eV": 4.03, "r²SCAN_gap_with_the_coupling_eV": 3.9, "valence_top_at": "Γ", "conduction_bottom_at": "Γ", "valence_spin_splitting_meV": 0, "valence_spin_splitting_coefficient_α_eV_Å": 0, "conduction_spin_splitting_meV": 0, "conduction_spin_splitting_coefficient_α_eV_Å": 0}, "structure": {"cell": {"a": 7.264, "c": 14.282}, "sites": [["Rb", "2b", 0, 0, 0], ["La", "2c", "1/3", "2/3", 0.25], ["Zn", "2d", "2/3", "1/3", 0.25], ["Br", "12i", 0.0326, 0.3874, 0.6397]], "relaxed_in": "r²SCAN+rVV10", "starting_structure": "a calculated one from the Alexandria database"}, "ground_state": {"method": "r²SCAN+rVV10", "program": "dft", "energy_above_hull_meV_per_atom": 104, "magnetic_order": "none"}, "notes_on_the_results": {"notes": ["Without the coupling, neither edge is a threefold level that lies clear of the other bands, so no split-off energy is given."]}, "run_times": {"this_property": ["r²SCAN single point, 2 runs (18 atoms): 13 s (32 k-points) and 26 s (75 k-points) on 4 vCPUs (Intel Xeon).", "r²SCAN single point with band energies (18 atoms, 32 k-points, bands at 28 k-points): 14 s on 16 vCPUs (Intel Xeon).", "r²SCAN single point with band energies (18 atoms, 32 k-points, bands at 3 k-points): 11 s on 4 vCPUs (Intel Xeon).", "r²SCAN+SOC single point with band energies (18 atoms, 32 k-points, with a search for the band edges over many further k-points): 17 s on 16 vCPUs (Intel Xeon).", "Together these used 12 vCPU-minutes."]}}